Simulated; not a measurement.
{"property": "XPS core-level shifts at a defect", "host": "diamond", "formula": "C", "space_group": "Fd-3m", "defect": "Al on a site of C next to an interstitial H", "symbol": "Al_C–H_i(0)", "charge": 0, "series": ["Core-level shifts of Al in diamond", "Core-level shifts of the host's atoms around a guest on a site of C next to an interstitial H in diamond"], "method": "Every value is calculated by DFT, and not measured, in the plane-wave PAW program VASP 6.6.1. The cell has 216 sites, on a lattice from r²SCAN in our DFT code, with one mean-value k-point, a cutoff of 410 eV and the PAW files Al_GW, C and H. The start is the lowest state of this charge in an earlier search of many sites, shapes and spins, in r²SCAN and HSE06. Its relaxation is in the meta-GGA r²SCAN, as a closed shell. That state's bonds, charges and core levels are used to choose at most three atoms, within 5.5 Å of the defect. On that structure, r²SCAN, the screened hybrid HSE06 and the GGA PBEsol give each one's binding energy as the difference of two total energies (ΔSCF), without and with a whole core hole. Its electron leaves the cell, the valence electrons relax, and the atoms and the other core electrons are held. The hole has no spin, and there is no spin–orbit coupling. Such an energy holds a constant of the PAW file, so only its shift is given, from a reference in the same supercell. Our own code aligns each cell with the perfect one by its far atoms' core levels, and takes out the potential of a charged defect's images, as Kumagai and Oba's point charges (Phys. Rev. B 89, 195205) in the crystal's calculated static permittivity. The warm-ups start from neutral atoms' density, which in a charged cell draws a harmless warning from VASP's mixer (BRMIX).", "definitions": "A positive shift is to a higher binding energy. It's that between two peaks of one sample, with one Fermi level, in the limit of few defects. A defect that moves the Fermi level also moves all the peaks together, which isn't counted. A charged defect's own potential is counted, with no screening by free carriers or by a nearby defect of the other sign. The initial-state part is from the Kohn–Sham core level in the ground state, and the screening part is the rest, which is negative where the electrons screen the hole better than at the reference. The final state is the one that an SCF with a closed shell reached, and there are no satellites, widths or intensities. Few atoms lie beside a dilute defect, so a shift doesn't show that its peak could be seen. A small v is a vacancy.", "lab_check": "This method missed its lab check, whose mark was a mean miss of 25%. On 36 shifts of a host's atom with one or two known bonds changed, r²SCAN's mean miss was 0.63 eV, or 56% of the measured shifts' mean size (59% in HSE06 and 52% in PBEsol). Of the 34 that were measured at 0.3 eV or more, it gave 33 the right sign and 1 almost no shift, but it gave the smaller shift of Si–H in silicon the wrong sign. All are lines of O, C, Si, Ge or As, so no metal's line was checked, and none was measured at a lone defect in a bulk crystal. They are of the same bond at a surface, at an interface or in a film, where its strain, screening and charge differ. Our shift was too large in 13 of the 14 where our defect was charged (mostly O–H), and too small in 15 of the 22 where it was neutral. On 6 shifts between two forms of a guest, mostly in heavily doped or implanted samples, r²SCAN's mean miss was 2.55 eV (89%), with every sign right. Most of that miss is from two shifts in SiO₂ between forms of opposite charge, which it made about 2.5 times too large.", "known_error": "In our tests in r²SCAN, a cell about twice as large moved 35 shifts at 16 charged defects by a mean 0.02 eV (1.5% of their mean size) and at most 0.08, and 12 shifts at 6 neutral ones by a mean 0.04 eV (6%) and at most 0.15, at a deep defect in silicon. A cutoff of 600 eV with harder PAW files for the light elements moved 20 shifts by a mean 0.01 eV (0.7%). Like atoms' core levels in the perfect cells differ by up to 0.04 eV, and mostly by under 0.01, so a shift of under 0.1 eV means little. Searching 61 defects again, with three times the random moves, found a lower state at 7 of their 183 stable charges (4%).", "notes": ["H has no core level.", "With one k-point, atoms that should be alike beside a deep defect in silicon can differ in their places and shifts, and the most shifted of them is the one given. This host has shown the same error.", "In our tests on a few gas molecules, the frozen core of this PAW file for Al put two Al 2p shifts a mean 0.15 eV (12%) off all-electron ΔSCF's in PySCF."], "lines": [{"line": "Al 2p", "atom": "Al1", "which": "the defect's own Al", "neighbours_in_r²SCAN": "1 H at 1.45 Å and 6 C at 1.72 to 2.34 Å", "against": "the line of Al_C(-1) in the same crystal", "shift_eV": {"r²SCAN": 2.42, "HSE06": 2.46, "PBEsol": 2.36}, "agreement_between_methods": "The three methods agree on the sign. They span 0.10 eV, or 4% of their mean size.", "parts_in_r²SCAN_eV": {"initial_state": 2.37, "screening": 0.05}, "alignment_and_images_included_in_r²SCAN_eV": 0.66, "reference_sites_in_r²SCAN": [{"neighbours": "4 C at 1.77 Å"}]}, {"line": "C 1s", "atom": "C3", "which": "the C whose bonds the defect changes most, or one of several such, which is on or near a site of its own, 1.1 Å from the nearest part of the defect", "neighbours_in_r²SCAN": "1 H at 1.10 Å, 3 C at 1.52 to 1.54 Å and 1 Al at 2.01 Å", "against": "the line of C in the perfect crystal", "shift_eV": {"r²SCAN": -0.13, "HSE06": -0.14, "PBEsol": -0.15}, "agreement_between_methods": "The three methods agree on the sign. They span 0.02 eV, or 14% of their mean size.", "parts_in_r²SCAN_eV": {"initial_state": -0.09, "screening": -0.04}, "alignment_and_images_included_in_r²SCAN_eV": 0.08, "reference_sites_in_r²SCAN": [{"neighbours": "4 C at 1.54 Å"}]}, {"line": "C 1s", "atom": "C6", "which": "of the C at and around the defect, the one with the largest initial-state shift, which is on or near a site of its own, 1.7 Å from the nearest part of the defect", "neighbours_in_r²SCAN": "3 C at 1.49 to 1.52 Å and 1 Al at 1.72 Å", "against": "the line of C in the perfect crystal", "shift_eV": {"r²SCAN": -2.03, "HSE06": -2.08, "PBEsol": -1.93}, "agreement_between_methods": "The three methods agree on the sign. They span 0.15 eV, or 7% of their mean size.", "parts_in_r²SCAN_eV": {"initial_state": -2.13, "screening": 0.1}, "alignment_and_images_included_in_r²SCAN_eV": 0.08, "reference_sites_in_r²SCAN": [{"neighbours": "4 C at 1.54 Å"}]}], "structure_in_r²SCAN": {"shape": "One Al lies on a 4-fold site of C, with 1 H at 1.45 Å and 6 C at 1.72 to 2.34 Å. One H lies between the sites, with 1 C at 1.10 Å. Those two atoms are 1.45 Å apart.", "largest_force_eV_per_Å": 0.02, "triplet_above_the_closed_shell_at_this_structure_and_k_point_eV": 4.59, "nearest_and_most_shifted_atoms": {"columns": "atom, x, y and z (Å from the defect's middle), and initial-state shift (eV; Al 2p and C 1s) from its own site in the perfect crystal, or for one of the defect's own atoms from its reference", "rows": ["Al1 0.154 -0.153 0.691 +2.37", "H2 -0.154 0.154 -0.691 –", "C3 -0.928 0.929 -0.606 -0.09", "C4 1.052 -1.052 -0.577 -1.76", "C5 1.103 1.033 1.489 -2.13", "C6 -1.032 -1.102 1.489 -2.13", "C7 -1.792 -0.042 -1.398 +0.24", "C8 0.043 1.793 -1.398 +0.24", "C9 -0.849 -0.948 -2.247 +0.15", "C10 0.948 0.849 -2.247 +0.15", "C11 0.062 -1.867 -1.370 +0.02", "C12 1.867 -0.061 -1.370 +0.02", "C13 1.878 -0.016 2.273 +0.15", "C14 0.016 -1.878 2.273 +0.15", "C15 1.861 -1.861 0.428 +0.15", "C16 0.049 -0.049 -3.125 +0.11", "C17 -1.719 1.719 0.457 +0.65", "C18 0.937 -0.936 3.131 +0.20", "C19 -2.618 2.618 -0.443 +0.25"]}, "references": {"Al_C(-1)": "One Al lies on a 4-fold site of C, with 4 C at 1.77 Å."}, "primitive_cell_Å": ["0.0000 1.7799 -1.7799", "-1.7799 -1.7799 0.0000", "0.0000 1.7799 1.7799"], "supercell_matrix": [[-3, 0, 3], [-3, 0, -3], [-3, -6, -3]], "nearest_image_Å": 10.7}, "run_times": ["r²SCAN relaxation in VASP, with core levels and a triplet's single point, 2 runs (216 to 217 atoms): 370 to 411 s each on 16 vCPUs (AMD EPYC).", "r²SCAN relaxation of the perfect cell in VASP, with core levels and Bader charges (216 atoms): 156 s on 16 vCPUs (AMD EPYC).", "r²SCAN single point in VASP, and its Bader charges in critic2 (216 atoms): 141 s on 16 vCPUs (AMD EPYC).", "r²SCAN single points without a core hole and with each, in VASP, from a semilocal warm-up, 3 runs (216 to 217 atoms): 201 to 269 s each on 16 vCPUs (AMD EPYC, Intel Xeon).", "HSE06 single point without a core hole, in VASP, from a semilocal warm-up, 3 runs (216 to 217 atoms): 345 to 411 s each on 16 vCPUs (AMD EPYC).", "HSE06 single point with a core hole, in VASP, from a semilocal warm-up, 5 runs (216 to 217 atoms): 314 to 586 s each on 16 vCPUs (AMD EPYC, Intel Xeon).", "PBEsol single points without a core hole and with each, in VASP, from a semilocal warm-up, 3 runs (216 to 217 atoms): 115 to 215 s each on 16 vCPUs (AMD EPYC).", "PBEsol single point without a core hole, in VASP, from a semilocal warm-up (216 atoms): 80 s on 16 vCPUs (AMD EPYC)."]}